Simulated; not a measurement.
{"formula": "YInO3", "space_group": "P6_3cm", "property": "the electronic and static permittivities, Born charges and optical vibrations at Γ", "method": {"name": "the dielectric response, starting from the crystal as relaxed in revPBE", "program": "our DFT code", "run_in": "revPBE", "as_run": ["Our DFT code calculated the response to a field and the vibrations at Γ by perturbation theory in revPBE, for the relaxed crystal."], "by_quantity": ["birefringence: revPBE, of the electrons alone, at long wavelengths; in size", "refractive index: revPBE, of the electrons alone, at long wavelengths"], "in_general": "Perturbation theory gives the electronic permittivity and, except in most magnets, the Born charges. Where it can't take the ground state's functional, another stands in. Harmonic vibrations give the ions' part. Against measurements, r²SCAN's electronic permittivity was typically 5% off (HSE06's 2%), at worst 31% high or 66% low, and the top frequency 3%. Across 120 crystals, r²SCAN's static permittivity was typically 4% off below 20, and 21% above. Our DFT code gives the electrons' response and force constants. A repeat uses VASP. Our own scripts take slopes where runs give only forces or Berry phases, impose symmetry and sum rules, find the modes, and apply Gonze and Lee's formulas."}, "notes": ["Our DFT code calculated the response to a field and the vibrations at Γ by perturbation theory in revPBE, for the relaxed crystal."], "structure": {"cell": {"a": 6.387, "c": 12.433}, "sites": [["Y", "2a", 0, 0, 0], ["Y", "4b", "1/3", "2/3", 0.0346], ["In", "6c", 0.3335, 0, 0.2694], ["O", "2a", 0, 0, 0.3028], ["O", "4b", "1/3", "2/3", 0.24], ["O", "6c", 0.3063, 0, 0.0975], ["O", "6c", 0.3623, 0, 0.4394]], "relaxed_in": "revPBE", "starting_structure": "a measured one from the Crystallography Open Database"}, "values": {"electronic_permittivity": 4.45, "static_permittivity": 15.0, "refractive_index": 2.109, "birefringence": 0.049, "lowest_optical_vibration_at_Γ_in_cm⁻¹": 72, "highest_vibration_at_Γ_without_the_longitudinal_shift_in_cm⁻¹": 592, "highest_vibration_at_Γ_with_the_longitudinal_shift_in_cm⁻¹": 600}, "notes_on_the_results": {"notes": ["Electronic permittivity ε∞, with the ions held: 4.38 in the plane of a and b and 4.59 along c, with a mean of 4.45. Well below the gap and above the vibrations, the mean gives a refractive index of 2.109, and the birefringence is 0.049, with the higher index for a field along c.", "Born charges in e, as means over directions, with their range over an element's sites: Y +3.79, In +3.09, O −2.37 to −2.17.", "Static permittivity, with the ions free and the cell held: 15.2 in the plane of a and b and 14.4 along c, with a mean of 15.0. Of the 10.5 that the ions add to the mean, 6.02 comes from the vibration at 254 cm⁻¹ (kinetic energy 81% O and 14% Y) and 0.99 from that at 304 cm⁻¹ (56% O and 38% In). The lowest vibration that adds 0.1 or more is at 104 cm⁻¹ (47% Y and 46% In), and adds 0.12. The polar vibrations' mean frequency, weighted by what each adds and taken over inverse squares, is 246 cm⁻¹.", "Optical vibrations at Γ, without the longitudinal shift, run from 72 to 592 cm⁻¹, and number 87. The lowest one's kinetic energy is 60% In, 29% Y and 11% O, and the highest one's 91% O. With the field that a long polar wave brings, the highest frequency in any direction is 600 cm⁻¹, and that vibration's kinetic energy is 87% O."]}, "run_times": {"this_calculation": ["Our DFT code, revPBE DFPT Γ-point phonons, permittivity and Born charges with their ground state (30 atoms, 75 k-points, further k-points of its own for the field's response): 99 s on 16 vCPUs (AMD EPYC)."]}}